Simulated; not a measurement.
{"fragment": "CFO", "formula": "COF", "covered_by": "O*, 10 in the cell, or 9.8 a nm²", "face": "Ru(0001)", "about": "Part of a network of reactions for the thermal atomic layer deposition of Ru on itself. The slab was cut from the crystal at rev-vdW-DF2's lattice (a = 2.711, c = 4.276 Å), and is 6.4 Å thick, with its lowest 50% of atoms held. In rev-vdW-DF2's tests of this slab with Cl, CO and an adatom, a finer k-mesh than the energies' moved an energy of adsorption by up to 0.01 eV (0.5%), a wider cell (where the site was the same) by 0.01 eV (0.6%), and more held layers by 0.07 eV (3.3%), where the percentages are of those energies' mean size.", "method": "Plane-wave PAW DFT in our DFT code. rev-vdW-DF2 made the structures and vibrations, from starts that learned potentials proposed, and r²SCAN+rVV10, optB88-vdW and RPBE are single points on those structures. optB88-vdW is close kin to rev-vdW-DF2, so their agreement shows little. RPBE has no dispersion, so it binds large fragments too weakly, to the slab and to each other. A star marks what is adsorbed. Energies are electronic, with no zero-point energy unless they say so. PET-MAD ran with D3 dispersion. The slab is Ru64, with its lowest 32 atoms held, in a cell of 1.02 nm² by 22.5 Å, with a dipole correction. Its k-mesh is 2×2 shifted for structures and 3×3 shifted for energies, which are extrapolated from a Gaussian smearing of 0.2 eV. Each energy had a search for lower electronic states. rev-vdW-DF2's also tested for a magnet, and the other methods have spin only where it found one. In a bond or a structure the slab's atoms are marked (s) and the layer's (l), and z is from the slab's highest atom under the layer alone. Atoms count as bonded within 1.22 times the sum of their covalent radii plus 0.1 Å, and hollows of different stacking aren't told apart. Wavenumbers are with the slab held still, so by the reduced mass the stretch of a bond to one of its atoms is too low, by up to about half where that atom is much the lighter. The layer is held still too, so the stretch of a heavy atom's bond to one of its light atoms can be several times too low. The layer's copies are spectators, and whatever the equation names is added to them. Every structure has that same count, which stay whole on the slab but are arranged anew, and its energy is taken against the layer alone, as its own search arranged it, which needn't be the lowest way. What is added can squeeze the spectators into the rest of a small cell, which can cost more than on a wide face at this coverage. Only a metal atom that is added, bare or in a complex, may bond to spectators, and not if one of its ligands is their like. Any other bond to one counts as another species, and so as another step. Whether such a layer would form, or last at a process's temperature, isn't tested here.", "the_layer_alone_in_rev-vdW-DF2": {"copies_by_their_bonds": {"O to 3 Ru": 10}}, "known_errors": ["Against 9 binding energies of H, O and small molecules on Ru, Rh and Ir, derived from measurements, the mean absolute error was 0.33 eV (29% of the mean size) in rev-vdW-DF2, 0.49 (43%) in r²SCAN+rVV10, 0.33 (29%) in optB88-vdW and 0.29 (25%) in RPBE. In rev-vdW-DF2, all of them were too strong. RPBE's error is mostly that of NH₃ and two alkanes, which it binds too weakly or not at all. In rev-vdW-DF2, 7 differences between them of over 0.2 eV (0.61 on average) were 25% off, and 100% had the right sign. So rev-vdW-DF2 missed our pass mark (0.2 eV and 25%, with differences under 50% off and 85% right in sign). Trends between faces are barely tested. No measured case had a halogen, a precursor or a large ligand, or was on Mo or a compound.", "That check is of clean faces. Among spectators only two values were checked, water's binding among O on Ru and CO's barrier to burning among O on Rh (with 0.44 of a layer, against the measured 0.5), and the mean absolute error was 0.18 eV (20% of the mean size) in rev-vdW-DF2, 0.33 (37%) in r²SCAN+rVV10, 0.18 (21%) in optB88-vdW and 0.27 (30%) in RPBE. These are too few for a pass.", "A lower arrangement may exist. A fragment that is no step's reactant has seldom had such a start.", "Of 161 random states and tops on covered faces, a search twice as long from another seed found one lower by over 0.1 eV for 29 (18%), by 1.12 eV at most, and only a higher one for 25. It found one for 1 of the 2 that had none.", "In 14 random cases with no spin in the narrower cells, VASP's r²SCAN+rVV10 gave the saddles' heights over their two ends within 0.008 eV of this program's on average (1.0% of their mean size), and 0.04 eV at worst."], "search": "The learned potential PET-MAD relaxed 72 starts, and then 32 changes to the lowest. Some were set aside, as it bonded to a spectator (16 starts); it broke up (4 starts). Another learned potential relaxed the lowest again. DFT relaxed 5 of the proposed structures.", "reaction": "H2O(g) + CH4(g) + HF(g) → CFO* + 3.5 H2(g)", "its_energy_eV": {"covered": {"rev-vdW-DF2": 1.96, "r²SCAN+rVV10": 2.0, "optB88-vdW": 1.92, "RPBE": 2.97, "range": "1.05 eV, 47% of their mean size (0.08 eV without RPBE)", "signs": "agree"}, "clean": {"rev-vdW-DF2": 1.38, "r²SCAN+rVV10": 1.45, "optB88-vdW": 1.3, "RPBE": 2.13}}, "rise_from_the_clean_face_eV": {"rev-vdW-DF2": 0.58, "r²SCAN+rVV10": 0.55, "optB88-vdW": 0.62, "RPBE": 0.84, "range": "0.29 eV, 45% of their mean size (0.07 eV without RPBE)", "signs": "agree"}, "in_rev-vdW-DF2": {"bonded": "O to 1 Ru; C to 3 Ru", "bonded_on_the_clean_face": "O to 1 Ru; C to 1 Ru", "bonds_to_the_slab_Å": {"O1–Ru(s)": [2.1], "C2–Ru(s)": [2.12, 2.28, 2.52]}, "own_bonds_Å": {"O1–C2": 1.27, "C2–F3": 1.34}, "bader_charge_e": -0.43, "bader_charges_e": {"O1": -1.03, "C2": 1.19, "F3": -0.6}, "work_function_eV": {"the_layer_alone": 6.38, "with_it": 6.53}, "wavenumbers_cm-1": "129 166 206 250 348 450 684 1037 1341", "to_the_nearest_spectators_Å": ["C2–O(l) 2.61", "C2–O(l) 2.80", "C2–O(l) 2.87"], "structure_Å": "O1 0.00 0.00 1.87; C2 1.13 0.52 1.64; F3 1.82 0.88 2.73; Ru(s) -0.47 -0.21 -0.17; Ru(s) 2.23 -0.21 -0.01; Ru(s) 0.94 2.09 0.00; O(l) 2.18 -1.82 1.16; O(l) 2.28 3.03 1.17; O(l) -0.45 2.87 1.17"}, "doubts": ["Some of these results are doubtful; see the notes after them."], "notes_on_the_results": {"doubts": ["In rev-vdW-DF2 1 of 4 starts of CFO* on the clean face didn't stay as they were. The lowest of those became CO* + F*, 0.87 eV below the given state, which may be short-lived."]}, "run_times": ["a search for a fragment's layers with the learned potential PET-MAD (82 atoms): 707 s on 16 vCPUs (AMD EPYC).", "anneals by molecular dynamics, and relaxations with a learned potential, and not DFT (74 atoms): 107 s on one shared H100.", "relaxations with a learned potential, and not DFT, 2 runs (74 to 77 atoms): 1 to 2 s each on one shared H100.", "rev-vdW-DF2 relaxation of a slab in our DFT code, 9 runs (74 to 77 atoms): 36 to 159 s each on 16 vCPUs (AMD EPYC, Intel Xeon).", "rev-vdW-DF2 single point on a slab in our DFT code, with a search for lower electronic states, 3 runs (74 to 77 atoms): 18 to 228 s each on 16 vCPUs (AMD EPYC).", "a search for a fragment's poses with the learned potential PET-MAD (67 atoms): 444 s on 16 vCPUs (AMD EPYC).", "a search for a fragment's poses among spectators with the learned potential PET-MAD (77 atoms): 297 s on 16 vCPUs (AMD EPYC).", "r²SCAN+rVV10 single point on a slab in our DFT code, with a search for lower electronic states, 2 runs (74 to 77 atoms): 125 to 202 s each on 16 vCPUs (AMD EPYC).", "optB88-vdW single point on a slab in our DFT code, with a search for lower electronic states, 2 runs (74 to 77 atoms): 40 to 52 s each on 16 vCPUs (AMD EPYC).", "RPBE single point on a slab in our DFT code, with a search for lower electronic states, 2 runs (74 to 77 atoms): 33 to 53 s each on 16 vCPUs (AMD EPYC, Intel Xeon).", "rev-vdW-DF2 force constants of an adsorbate by finite differences in our DFT code (77 atoms): 514 s on 16 vCPUs (Intel Xeon)."]}